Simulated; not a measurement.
{"formula": "C12H44Cl12In2N6O4", "space_group": "P-1", "property": "relaxed structure and formation energy", "method": {"name": "r²SCAN+rVV10", "program": "dft", "known_error": "On molecular and organic crystals with hydrogen in our tests, none with a Hubbard U, it put 14 formation energies 0.1 eV per atom below their measured enthalpies, and made volumes 5% too small, on average. Its competing phases and elements may have used any of our builds. Put on one zero, their energies agreed within 0.13 meV per atom in nine of ten, but about one magnetic run in fifty ended in another state."}, "notes": ["The hull is built from a list of measured and predicted phases of these elements, in the same method. Most of those were relaxed by a learned potential and then loosely by DFT, which in a few left the potential's cell as it was.", "The formation energy leaves out zero-point energy, which matters with so much hydrogen, and in our tests those of compounds rich in N–H bonds lay 0.06 to 0.19 eV per atom below their measured enthalpies.", "The cohesive energy is relative to free atoms, and not to free molecules.", "An organic compound can lie far above the hull and still keep, since its bonds change only over high barriers.", "The groups are judged by their atoms' distances, and leave out bonds to metals.", "A label such as N1 counts that element's sites, in the structure's order.", "The formation energy is relative to N₂ molecules, H₂ molecules, fcc In, graphite, O₂ molecules and Cl₂ molecules.", "Our list of phases has no other structure of this formula, so none was compared.", "In a crystal of molecules, the gap in r²SCAN+rVV10 was typically 35 to 45% narrower than by G₀W₀ in our tests."], "values": {"formation_energy_eV_per_atom": -0.598, "energy_above_hull_meV_per_atom": 84, "cohesive_energy_eV_per_atom": 3.8, "band_gap_eV": 4.57, "gap_is_direct": false, "least_direct_gap_eV": 4.58, "density_g_per_cm3": 1.91, "volume_Å3_per_atom": 10.77, "magnetic_order": "none", "covalent_groups_of_non_metals_per_formula_unit": {"C4H12N2": 3, "H2O": 4}, "dimensions_of_bonding": 0, "is_polar": false, "nearest_neighbours_Å": {"H–O": 0.97, "N–H": 1.03, "H–C": 1.09, "H–Cl": 2.13, "In–Cl": 2.51}, "neighbours": {"N1, N2 and N3": "2 H at 1.03 to 1.04 Å (106 to 108° apart) and 2 C at 1.49 Å (C–N–C 111 to 112°)", "H1, H2, H4, H5, H11, H14, H15, H16, H18, H19, H20 and H22": "1 C at 1.09 Å", "H3": "1 N at 1.04 Å, facing 1 O at 1.74 Å (N–H···O 177°)", "H6": "1 N at 1.04 Å, facing 1 O at 1.84 Å (N–H···O 166°)", "H7, H9 and H21": "1 N at 1.03 Å, facing 1 Cl at 2.39 to 2.48 Å (N–H···Cl 132 to 136°)", "H8": "1 O at 0.98 Å, facing 1 Cl at 2.34 Å (O–H···Cl 165°)", "H10 and H13": "1 O at 0.97 to 0.98 Å, facing 1 Cl at 2.13 to 2.23 Å (O–H···Cl 169 to 173°)", "H12": "1 N at 1.04 Å, facing 1 Cl at 2.21 Å (N–H···Cl 157°)", "H17": "1 O at 0.97 Å, facing 1 O at 2.06 Å (O–H···O 163°)", "In": "6 Cl at 2.51 to 2.58 Å [InCl₆ octahedron, angles 87 to 94°]", "C1, C2, C3, C4, C5 and C6": "2 H at 1.09 Å (109 to 110° apart), 1 N at 1.49 Å and 1 C at 1.51 Å (N–C–C 110 to 112°)", "O1 and O2": "2 H at 0.97 to 0.98 Å (103 to 106° apart)", "Cl1 and Cl2": "2 H at 2.39 to 2.53 Å (bonded to other atoms) and 1 In at 2.51 to 2.52 Å", "Cl3, Cl5 and Cl6": "1 H at 2.13 to 2.34 Å (bonded to another atom) and 1 In at 2.52 to 2.58 Å", "Cl4": "1 In at 2.51 Å"}, "lowest_mixture_of_other_formulas": [{"formula": "(NH4)2InCl5·H2O", "space_group": "Pnma", "share_of_atoms": 0.475, "formation_energy_eV_per_atom": -0.943, "structure_is_from": "the Materials Project"}, {"formula": "CH4", "space_group": "I-43m", "share_of_atoms": 0.188, "formation_energy_eV_per_atom": -0.258, "structure_is_from": "the Materials Project"}, {"formula": "NH4Cl", "space_group": "P-43m", "share_of_atoms": 0.15, "formation_energy_eV_per_atom": -0.706, "structure_is_from": "the Materials Project"}, {"formula": "C", "share_of_atoms": 0.113}, {"formula": "H2O", "space_group": "R-3", "share_of_atoms": 0.075, "formation_energy_eV_per_atom": -1.067, "structure_is_from": "the Materials Project"}], "energy_above_that_mixture_meV_per_atom": 84}, "structure": {"cell": {"a": 7.752, "b": 9.954, "c": 11.714, "alpha": 91.83, "beta": 90.42, "gamma": 72.49}, "sites": [["N", "2i", 0.0505, 0.1998, 0.1835], ["N", "2i", 0.3108, 0.5208, 0.4869], ["N", "2i", 0.3145, 0.9368, 0.2343], ["H", "2i", -0.0201, 0.0875, 0.3145], ["H", "2i", 0.0043, 0.0227, 0.1065], ["H", "2i", 0.0854, 0.7444, 0.8288], ["H", "2i", 0.0442, 0.2367, 0.3618], ["H", "2i", 0.0891, 0.1259, 0.0129], ["H", "2i", 0.1276, 0.2674, 0.1705], ["H", "2i", 0.1855, 0.5802, 0.4592], ["H", "2i", 0.2347, 0.4518, 0.1396], ["H", "2i", 0.2353, 0.8718, 0.2481], ["H", "2i", 0.3343, 0.5561, 0.8588], ["H", "2i", 0.2832, 0.0138, 0.4049], ["H", "2i", 0.2949, 0.4312, 0.5225], ["H", "2i", 0.3067, 0.3414, 0.0433], ["H", "2i", 0.2868, 0.6249, 0.6475], ["H", "2i", 0.3214, 0.8961, 0.057], ["H", "2i", 0.3658, 0.114, 0.3089], ["H", "2i", 0.4301, 0.6723, 0.856], ["H", "2i", 0.3929, 0.0426, 0.1032], ["H", "2i", 0.3801, 0.4151, 0.3282], ["H", "2i", 0.3777, 0.7021, 0.5367], ["H", "2i", 0.4461, 0.876, 0.2464], ["H", "2i", 0.4341, 0.5757, 0.3445], ["In", "2i", 0.1356, 0.2517, 0.7316], ["C", "2i", 0.0755, 0.1468, 0.3022], ["C", "2i", 0.1018, 0.0811, 0.0973], ["C", "2i", 0.2675, 0.0566, 0.32], ["C", "2i", 0.2923, 0.9877, 0.1151], ["C", "2i", 0.3786, 0.6035, 0.5749], ["C", "2i", 0.4346, 0.4792, 0.3866], ["O", "2i", 0.3152, 0.6546, 0.8419], ["O", "2i", 0.2974, 0.3516, 0.1267], ["Cl", "2i", 0.0132, 0.5036, 0.6702], ["Cl", "2i", 0.0674, 0.8218, 0.4093], ["Cl", "2i", 0.114, 0.6959, 0.1223], ["Cl", "2i", 0.2787, 0.0048, 0.7966], ["Cl", "2i", 0.3575, 0.3281, 0.8646], ["Cl", "2i", 0.3751, 0.2098, 0.5759]], "relaxed_in": "r²SCAN+rVV10", "before_relaxation": {"source": "a measured one from the Crystallography Open Database", "space_group": "P-1", "cell": {"a": 7.927, "b": 10.094, "c": 11.826, "alpha": 89.78, "beta": 89.63, "gamma": 73.09}, "sites": [["N", "2i", 0.0704, 0.2012, 0.185], ["N", "2i", 0.3148, 0.5233, 0.4869], ["N", "2i", 0.3252, 0.9432, 0.238], ["H", "2i", 0.0127, 0.094, 0.318], ["H", "2i", 0.0379, 0.0303, 0.1084], ["H", "2i", 0.0429, 0.7492, 0.825], ["H", "2i", 0.068, 0.2244, 0.3554], ["H", "2i", 0.1086, 0.124, 0.0253], ["H", "2i", 0.138, 0.2578, 0.1734], ["H", "2i", 0.2088, 0.5765, 0.4635], ["H", "2i", 0.244, 0.446, 0.14], ["H", "2i", 0.2556, 0.8879, 0.2494], ["H", "2i", 0.286, 0.567, 0.857], ["H", "2i", 0.2894, 0.0201, 0.3976], ["H", "2i", 0.3001, 0.4455, 0.5172], ["H", "2i", 0.302, 0.361, 0.057], ["H", "2i", 0.3032, 0.6173, 0.6386], ["H", "2i", 0.3304, 0.9191, 0.0676], ["H", "2i", 0.3599, 0.1133, 0.314], ["H", "2i", 0.361, 0.666, 0.885], ["H", "2i", 0.3856, 0.0495, 0.1054], ["H", "2i", 0.39, 0.4343, 0.334], ["H", "2i", 0.3895, 0.6862, 0.5438], ["H", "2i", 0.4377, 0.8921, 0.2486], ["H", "2i", 0.4446, 0.5705, 0.3512], ["In", "2i", 0.1301, 0.2471, 0.7289], ["C", "2i", 0.0944, 0.1473, 0.303], ["C", "2i", 0.1188, 0.0859, 0.1012], ["C", "2i", 0.2788, 0.058, 0.3216], ["C", "2i", 0.3037, 0.9963, 0.1199], ["C", "2i", 0.383, 0.5984, 0.5742], ["C", "2i", 0.4362, 0.4866, 0.3881], ["O", "2i", 0.2846, 0.649, 0.8457], ["O", "2i", 0.2924, 0.3667, 0.1243], ["Cl", "2i", 0.0122, 0.4959, 0.6676], ["Cl", "2i", 0.0683, 0.8207, 0.4095], ["Cl", "2i", 0.1148, 0.7113, 0.1282], ["Cl", "2i", 0.2639, 0.0037, 0.7936], ["Cl", "2i", 0.3437, 0.3172, 0.8602], ["Cl", "2i", 0.365, 0.2115, 0.5766]]}}, "measured": ["Measured at 295 K: a = 7.927 Å, b = 10.094 Å, c = 11.826 Å, α = 89.78°, β = 89.63° and γ = 73.09° (Bouacida et al., Acta Crystallographica E, 2011; COD 2229796). The relaxed volume is 4.8% smaller. In the measured cell, the relaxed fractional coordinates put every atom but H within 0.27 Å of its measured place, and every H within 0.67 Å. A measured place of H is often rough, above all where it was found with X-rays, which hardly see H and put it too near the atom that it is bonded to."], "notes_on_the_results": {"notes": ["DFT reaches this structure both by itself and after a learned potential has taken the relaxation's first steps. No distortion of lower symmetry was looked for, except any that an order of spins or orbitals brings, so the crystal may be unstable against one.", "The strongest bonds, judged by their lengths, form separate C₄H₁₂N₂, InCl₆ and H₂O groups, and the shortest contact between those is H–O at 1.74 Å. Between atoms other than H it is N–O at 2.79 Å.", "No moments survive from a start with parallel spins.", "The band gap is indirect, from the zone-boundary point k = (0, 0.5, 0) to Γ. The least direct gap lies at Γ. Here k is in the reciprocal axes of the conventional cell."]}, "run_times": {"relaxation_and_ground_state": ["The learned potential PET-MAD, first guess at the structure, which DFT may not use (80 atoms): 63 s on 4 vCPUs (AMD EPYC).", "r²SCAN+rVV10 single point, 2 runs (80 atoms, 12 k-points, spin-polarised): 11 to 23 s each on 16 vCPUs.", "r²SCAN+rVV10 relaxation, 3 runs (80 atoms): from 18 s (8 k-points, 9 steps) to 24 s (12 k-points, 11 steps) on 16 vCPUs (AMD EPYC), summing to 63 s.", "r²SCAN+rVV10 single point with band energies, 2 runs (80 atoms, 12 k-points): 24 s (bands at 14 k-points) and 83 s (bands at 68 k-points) on 16 vCPUs (Intel Xeon).", "Together these used 59 vCPU-minutes."]}}